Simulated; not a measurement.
{"formula": "Sr2Au2In", "space_group": "P4/mbm", "property": "electric field gradients and quadrupole couplings", "method": {"name": "r²SCAN", "program": "dft", "known_error": "These runs use's own PAW data, which differ from the ground state's."}, "notes": ["The gradients are for atoms at rest. Vzz is the tensor's principal value of largest size. A coupling is the size of eQVzz/h, for the isotope's tabulated quadrupole moment Q (Stone, IAEA, INDC(NDS)-0833, 2021).", "Spin–orbit coupling is left out, which can move the gradients at and beside Au and In. In our tests it moved some heavy elements' by next to nothing, and Bi's in Bi₂Se₃ by over half."], "caution": "Some of these results are doubtful; see the notes after them.", "structure": {"cell": {"a": 8.167, "c": 4.172}, "sites": [["Sr", "4g", 0.1761, 0.6761, 0], ["Au", "4h", 0.3754, 0.8754, 0.5], ["In", "2b", 0, 0, 0.5]], "relaxed_in": "r²SCAN", "starting_structure": "a calculated one from the Alexandria database"}, "values": {"sites": {"Sr": {"Vzz_1e21_V_per_m2": -2.55, "asymmetry": 0.9, "isotope": "87Sr", "quadrupole_coupling_size_MHz": 18.8, "highest_NQR_line_MHz": 2.92}, "Au": {"Vzz_1e21_V_per_m2": 26.3, "asymmetry": 0.38, "Vzz_axis": "along c", "isotope": "197Au", "quadrupole_coupling_size_MHz": 348, "highest_NQR_line_MHz": 178}, "In": {"Vzz_1e21_V_per_m2": 5.1, "asymmetry": 0.0, "isotope": "115In", "quadrupole_coupling_size_MHz": 95.2, "highest_NQR_line_MHz": 15.9}}}, "ground_state": {"method": "r²SCAN", "program": "dft", "energy_above_hull_meV_per_atom": 42, "magnetic_order": "none"}, "notes_on_the_results": {"notes": ["By Löwdin's projections in the DFT code, Au's d orbitals hold 9.70 electrons, and dxy + dx²−y² − (dxz + dyz)/2 − dz² is +0.01, with z along the axis of Vzz. These counts move charge from anions to cations, so they compare only between sites with like neighbours, and to about 0.03 electron. A positive imbalance makes Vzz more positive, but uneven p orbitals, which aren't counted, often outweigh it.", "The gradient at Au is less sure than the known error says. Those of linear gold(I) were 11 to 38% too small, and those of square-planar gold(III) up to 1.9 mm/s off, most of all where the measured one is near zero.", "At Sr and In, a coarser mesh of k-points may change the gradient by up to a quarter, or by 0.04 × 10²¹ V/m² where it is small.", "Where the asymmetry is near 1, Vzz's sign and axis say little."]}, "run_times": {"this_property": ["r²SCAN single point with electric field gradients (10 atoms, 1,372 k-points): 49 s on 4 vCPUs (Intel Xeon).", "r²SCAN single point with electric field gradients on a coarser k-mesh as a check (10 atoms, 640 k-points): 62 s on 4 vCPUs (Intel Xeon).", "r²SCAN single point (10 atoms, 288 k-points): 30 s on 4 vCPUs (AMD EPYC).", "Together these used 9.4 vCPU-minutes."]}}